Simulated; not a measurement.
{"formula": "Sr6BiSe4", "space_group": "Cmcm", "property": "orbital make-up of the electronic states", "method": {"name": "r²SCAN+rVV10, with Löwdin's projections of the states", "program": "our DFT code", "known_error": "In our tests on 61 crystals, our DFT code and VASP agreed within 0.05 eV on a centre and 1 point on a share nine times in ten, but another choice of orbitals often changes a share by 10 to 60% of itself, and typically moves a centre by 0.1 eV, or by 0.3 for an early metal's d and 0.7 for a metal's p."}, "notes": ["Our DFT code projects the states on free atoms' orbitals, made orthogonal by Löwdin's method, and our own script averages over energy, so counts and shares are approximate.", "A shell's centre is the mean energy of the middle 80% of its filled states, over all its element's atoms, and its marks are the means around their 10% and 90% points. Its count includes its share of the bonds, so a formally empty shell has one too.", "Energies are from the Fermi level, and states are counted down to −17 eV. A shell may have gaps between its marks, so its centre is a mean and needn't be a level. Weight in a distant band can pull a mark far out, and the centre too.", "Densities of states are of both spins, and are converged to about 5%, except beside narrow peaks and in dips. Those at the Fermi level are averaged over about 0.1 eV, so beside a steep edge they take in its tail.", "The rest of the states lies in shells that aren't named, such as most elements' outer s, or in no orbital, as between the atoms. Most metals' empty p shells aren't projected on, so their neighbours' counts and shares take in part of that weight.", "The empty d shell of Sr is projected on for the shares, and not for the counts.", "The d shell of Sr is wide enough to take in part of the neighbours' states, so its weight at the Fermi level can be too high.", "These states are calculated without spin–orbit coupling, which would split Bi 6p and Se 4p.", "The remaining notes are on the crystal's structure and ground state.", "r²SCAN+rVV10 can give a metal moments that are too large, or that the real one lacks, and can choose the wrong order."], "caution": "The crystal's structure or ground state is in some doubt; see the notes after the results.", "values": {"filled_shells": {"Bi 6s": {"electrons_per_atom": 1.8, "centre_eV": -10.7, "lower_mark_eV": -10.8, "upper_mark_eV": -10.5}, "Bi 6p": {"electrons_per_atom": 4.9, "centre_eV": -2.16, "lower_mark_eV": -2.9, "upper_mark_eV": -1.3}, "Se 4p": {"electrons_per_atom": 5.4, "centre_eV": -3.99, "lower_mark_eV": -4.8, "upper_mark_eV": -3.4}}, "states_at_the_fermi_level_per_eV_per_atom": 0.026, "mean_states_per_eV_per_atom_in_ranges_from_the_fermi_level": {"−1.5 to 0 eV": 0.097, "−0.3 to 0 eV": 0.048, "0 to 0.3 eV": 0.14, "0 to 1.5 eV": 0.46}, "shares_at_the_fermi_level_percent": {"Sr 4d": 80, "Bi 6p": 7, "Se 4p": 2, "the rest": 10}, "states_at_the_fermi_level_per_eV_per_atom_of_its_element": {"Sr 4d": 0.038, "Bi 6s": 0.001, "Bi 6p": 0.019, "Se 4p": 0.001}}, "structure": {"cell": {"a": 4.515, "b": 14.52, "c": 22.371}, "sites": [["Sr", "4a", 0, 0, 0], ["Sr", "4c", 0, 0.1673, 0.25], ["Sr", "8f", 0, 0.2713, 0.5861], ["Sr", "8f", 0, 0.4574, 0.1648], ["Bi", "4c", 0, 0.8381, 0.25], ["Se", "8f", 0, 0.0929, 0.122], ["Se", "8f", 0, 0.3624, 0.0419]], "relaxed_in": "r²SCAN+rVV10", "starting_structure": "a calculated one from the Alexandria database"}, "ground_state": {"method": "r²SCAN+rVV10", "program": "our DFT code", "energy_above_hull_meV_per_atom": 44, "magnetic_order": "ferromagnetic", "kind_of_order_is_decided_in_this_method": false}, "notes_on_the_results": {"notes": ["Within 1.5 eV of the Fermi level the density of states, per eV and atom and averaged over about 0.1 eV, is highest (0.76) at the upper end of that range. Within 1.5 eV of the Fermi level it is lowest (0.026) at the Fermi level.", "The remaining notes are on the crystal's structure and ground state.", "The magnetic order is undecided, since a rougher run with opposed spins, which are slight within the atomic spheres, ended near or below parallel spins and wasn't followed up.", "The ground state's bands, in r²SCAN+rVV10, touch or overlap only slightly, and that functional can close a real gap."]}, "run_times": {"this_property": ["Our DFT code, r²SCAN+rVV10 single point with density of states, 2 runs (22 atoms, 192 k-points, 675-point k-mesh for the density of states, spin-polarised): 13 to 14 min each on 16 vCPUs (Intel Xeon).", "Of these, the runs added for the analysis of the shells (methods run: r²SCAN+rVV10) used 3.6 vCPU-hours.", "Of these, the runs added for the analysis of the Fermi level (methods run: r²SCAN+rVV10) used 3.9 vCPU-hours.", "A calculation may also rest on runs that weren't added for it."]}}